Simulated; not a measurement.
{"formula": "Zr3P", "space_group": "P4_2/n", "property": "plasma frequency and Fermi velocity", "method": {"name": "r²SCAN", "program": "The DFT code and BoltzTraP2 26.3.1", "known_error": "In our tests on 28 metals, its plasma frequencies missed the measured ones by 13% in the median and were mostly too high, most of all in the magnets Fe and FeSn, at 1.7 and 2.6 times the measured."}, "notes": ["BoltzTraP2 interpolated the bands from 926 irreducible k-points. The sums over the Fermi surface are at 300 K, without spin–orbit coupling. The plasma frequency is Drude's, unscreened. All electrons are taken to have one mean free path λ, which isn't calculated. Correlations that make electrons heavier are left out."], "caution": "The crystal's structure or ground state is in some doubt; see the notes after the results.", "structure": {"origin_choice": 2, "cell": {"a": 10.842, "c": 5.372}, "sites": [["Zr", "8g", 0.0347, 0.5705, 0.2348], ["Zr", "8g", 0.1131, 0.2222, 0.029], ["Zr", "8g", 0.1425, 0.6654, 0.7118], ["P", "8g", 0.0438, 0.2086, 0.5377]], "relaxed_in": "r²SCAN", "starting_structure": "a calculated one from the Materials Project"}, "values": {"plasma_frequency_eV": 1.54, "rms_fermi_velocity_1e5_m_per_s": 1.56, "resistivity_times_mean_free_path_1e-16_ohm_m2": 35.2, "lowest_plasma_frequency_eV": 1.45, "highest_plasma_frequency_eV": 1.7, "resistivity_times_mean_free_path_along_best_axis_1e-16_ohm_m2": 30.8, "resistivity_times_mean_free_path_along_worst_axis_1e-16_ohm_m2": 37.9}, "ground_state": {"method": "r²SCAN", "program": "dft", "energy_above_hull_meV_per_atom": 0, "magnetic_order": "none"}, "notes_on_the_results": {"notes": ["The plasma frequency is 1.45 eV in the ab plane and 1.70 along c, with a root mean square of 1.54. On their own k-mesh, these sums have 0.74 states per eV and atom at the Fermi level.", "The resistivity times λ is 37.9 × 10⁻¹⁶ Ω m² in the ab plane and 30.8 along c, with a harmonic mean of 35.2.", "The remaining notes are on the crystal's structure and ground state.", "Learned potentials relaxed some other structures of this formula and put them higher, and DFT didn't calculate them, so one may still be lower."]}, "run_times": {"this_property": ["r²SCAN single point with band energies, 10 runs (32 atoms, 72 k-points): from 21 s (bands at 21 k-points) to 2.4 min (bands at 320 k-points) on 16 vCPUs (AMD EPYC), summing to 16 min.", "BoltzTraP2, band interpolation and Boltzmann transport, 5 runs (32 atoms): from 4 s (15 bands, 21 irreducible k-points) to 9 s (16 bands, 926 irreducible k-points) on 4 vCPUs (AMD EPYC), summing to 25 s.", "Together these used 4.4 vCPU-hours."]}}